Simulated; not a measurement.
{"formula": "La2GeSi", "space_group": "C2/m", "property": "relaxed structure and formation energy", "method": {"name": "r²SCAN", "program": "dft", "known_error": "On alloys and other crystals with few anions or none in our tests, it missed measured formation enthalpies by 0.05 eV per atom and volumes by 1.5% on average. Its competing phases and elements may have used any of our builds. Put on one zero, their energies agreed within 0.13 meV per atom in nine of ten, but about one magnetic run in fifty ended in another state."}, "notes": ["The states at the Fermi level are averaged over about 0.1 eV.", "A label such as La1 counts that element's sites, in the structure's order.", "The formation energy is relative to double hcp La, diamond Ge and diamond Si."], "values": {"formation_energy_eV_per_atom": -0.874, "energy_above_hull_meV_per_atom": 14, "cohesive_energy_eV_per_atom": 4.98, "band_gap_eV": 0.0, "states_at_fermi_level_per_eV_per_atom": 0.6, "unenhanced_sommerfeld_coefficient_mJ_per_K2_per_mol_of_atoms": 1.42, "density_g_per_cm3": 5.96, "volume_Å3_per_atom": 26.38, "magnetic_order": "antiferromagnetic", "kind_of_order_is_decided_in_this_method": true, "net_moment_μB_per_formula_unit": 0.0, "dimensions_of_bonding": 3, "is_polar": false, "nearest_neighbours_Å": {"Ge–Si": 2.54, "La–Si": 3.14, "La–Ge": 3.16}, "neighbours": {"La1": "4 Si (2 at 3.14 and 2 at 3.28 Å), 4 Ge (2 at 3.19 and 2 at 3.30 Å) and 5 La at 3.57 to 3.85 Å", "La2": "3 Ge (2 at 3.16 and 1 at 3.19 Å), 3 Si (2 at 3.19 and 1 at 3.24 Å) and 3 La (1 at 3.77 and 2 at 3.85 Å)", "Ge": "1 Si at 2.54 Å, 1 Ge at 2.88 Å and 7 La (2 at 3.16, 3 at 3.19 and 2 at 3.30 Å)", "Si": "1 Ge at 2.54 Å, 1 Si at 2.59 Å (Ge–Si–Si 109°) and 7 La at 3.14 to 3.28 Å"}, "lowest_mixture_of_other_formulas": [{"formula": "La4Ge3", "space_group": "I-43d", "share_of_atoms": 0.5, "formation_energy_eV_per_atom": -0.974, "structure_is_by_analogy": true}, {"formula": "La3Si4", "space_group": "Immm", "share_of_atoms": 0.375, "formation_energy_eV_per_atom": -0.783, "structure_is_from": "Alexandria"}, {"formula": "La3Ge2Si2", "space_group": "C2/m", "share_of_atoms": 0.125, "formation_energy_eV_per_atom": -0.859, "structure_is_from": "Alexandria"}], "energy_above_that_mixture_meV_per_atom": 14}, "structure": {"cell": {"a": 13.7, "b": 4.597, "c": 6.704, "beta": 90.76}, "sites": [["La", "4i", 0.0493, 0, 0.2479], ["La", "4i", 0.2255, 0, 0.743], ["Ge", "4i", 0.4, 0, 0.0639], ["Si", "4i", 0.4094, 0, 0.4429]], "relaxed_in": "r²SCAN", "before_relaxation": {"source": "a calculated one from the Open Quantum Materials Database", "space_group": "C2/m", "cell": {"a": 13.579, "b": 4.592, "c": 6.715, "beta": 90.44}, "sites": [["La", "4i", 0.0502, 0, 0.2504], ["La", "4i", 0.2249, 0, 0.7446], ["Ge", "4i", 0.4019, 0, 0.0608], ["Si", "4i", 0.4085, 0, 0.4432]]}}, "notes_on_the_results": {"notes": ["DFT reaches this structure both by itself and after a learned potential has taken the relaxation's first steps. No distortion of lower symmetry was looked for, except any that an order of spins or orbitals brings, so the crystal may be unstable against one.", "The hull is built from a list of measured and predicted phases of these elements, in the same method. Most of those were relaxed by a learned potential and then loosely by DFT, which in a few left the potential's cell as it was. Unlike the crystal, the competing phases and elements weren't searched for opposed orders of spins that no one atom holds, which could lower some of them.", "Another structure of this formula, one built by analogy with a form of Ce₂GeSi, in space group Pmc2_1, lies 16 meV per atom above the crystal.", "Each spin is spread over several atoms or lies between them. The spin density's absolute value adds up to 0.39 μB per formula unit, and the moments within atomic spheres, without their signs, to 0.12. The state that counts as parallel spins has a net moment of 0.28 μB per formula unit, though part of that state's own spin density is opposed, so that its absolute value adds up to 0.37. DFT often gives a metal weak moments that the real one lacks, so this one's may not be real."]}, "run_times": {"relaxation_and_ground_state": ["The learned potential PET-MAD, first guess at the structure, which DFT may not use (8 atoms): 13 s on 4 vCPUs (Intel Xeon).", "r²SCAN single point, 28 runs: from 13 s (8 atoms, 162 k-points, light settings) to 3.7 min (16 atoms, 216 k-points, spin-polarised) on 4 vCPUs, summing to 24 min.", "r²SCAN single point, 6 runs: from 11 s (8 atoms, 432 k-points) to 11 min (16 atoms, 576 k-points, spin-polarised) on 16 vCPUs, summing to 15 min.", "r²SCAN relaxation, 2 runs (8 atoms): 18 s (192 k-points, 8 steps) and 67 s (432 k-points, spin-polarised, 5 steps) on 16 vCPUs (AMD EPYC).", "r²SCAN relaxation (8 atoms, 72 k-points, 4 steps): 16 s on 4 vCPUs (AMD EPYC).", "r²SCAN single point with band energies (16 atoms, 216 k-points, bands at 168 k-points, spin-polarised): 11 min on 16 vCPUs (Intel Xeon).", "Together these used 9.1 vCPU-hours."]}}